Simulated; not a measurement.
{"formula": "LiMnP", "space_group": "P4/nmm", "property": "orbital make-up of the electronic states", "method": {"name": "r²SCAN, with Löwdin's projections of the states", "program": "our DFT code", "known_error": "In our tests on 61 crystals, our DFT code and VASP agreed within 0.05 eV on a centre and 1 point on a share nine times in ten, but another choice of orbitals often changes a share by 10 to 60% of itself, and typically moves a centre by 0.1 eV, or by 0.3 for an early metal's d and 0.7 for a metal's p."}, "notes": ["Our DFT code projects the states on free atoms' orbitals, made orthogonal by Löwdin's method, and our own script averages over energy, so counts and shares are approximate.", "A shell's centre is the mean energy of the middle 80% of its filled states, over all its element's atoms, and its marks are the means around their 10% and 90% points. Its count includes its share of the bonds, so a formally empty shell has one too.", "Energies are from the valence-band top, and states are counted down to −12 eV, or −17 for P 3p. A shell may have gaps between its marks, so its centre is a mean and needn't be a level. Weight in a distant band can pull a mark far out, and the centre too.", "The shares of the highest filled and the lowest empty state are means over any states that are degenerate with them. Those within 0.3 eV can differ, since a flatter band nearby can outweigh that state.", "The rest of the states lies in shells that aren't named, such as most elements' outer s, or in no orbital, as between the atoms. Most metals' empty p shells aren't projected on, so their neighbours' counts and shares take in part of that weight.", "The remaining notes are on the crystal's structure and ground state.", "r²SCAN can choose the wrong magnetic order, or give one to a crystal that really has none."], "caution": "The crystal's structure or ground state is in some doubt; see the notes after the results.", "structure": {"origin_choice": 2, "cell": {"a": 3.899, "c": 6.225}, "sites": [["Li", "2c", 0.25, 0.25, 0.3583], ["Mn", "2a", 0.75, 0.25, 0], ["P", "2c", 0.25, 0.25, 0.7695]], "relaxed_in": "r²SCAN", "starting_structure": "a calculated one from the Materials Project"}, "values": {"filled_shells": {"Mn 3d": {"electrons_per_atom": 5.6, "centre_eV": -2.98, "lower_mark_eV": -4.7, "upper_mark_eV": -1.0}, "P 3p": {"electrons_per_atom": 4.4, "centre_eV": -3.14, "lower_mark_eV": -5.1, "upper_mark_eV": -1.0}}, "shares_within_0.3_eV_of_the_valence_band_top_percent": {"Mn 3d": 54, "P 3p": 41, "the rest": 5}, "shares_within_0.3_eV_of_the_conduction_band_bottom_percent": {"Mn 3d": 74, "P 3p": 5, "the rest": 22}, "shares_of_the_highest_filled_state_percent": {"Mn 3d": 55, "P 3p": 42, "the rest": 3}, "shares_of_the_lowest_empty_state_percent": {"Mn 3d": 74, "P 3p": 1, "the rest": 25}}, "ground_state": {"method": "r²SCAN", "program": "our DFT code", "energy_above_hull_meV_per_atom": 8, "magnetic_order": "antiferromagnetic"}, "notes_on_the_results": {"notes": ["The remaining notes are on the crystal's structure and ground state.", "The crystal lies 8 meV per atom above another structure of this formula, one from the Materials Project in space group P4/nmm too but with its atoms arranged differently.", "Without a U, the gap in r²SCAN of a compound with moments on an open d shell can be several times too narrow."]}, "run_times": {"this_property": ["Our DFT code, r²SCAN single point with density of states (6 atoms, 320 k-points, 1,764-point k-mesh for the density of states, spin-polarised): 12 s on 16 vCPUs (AMD EPYC)."]}}